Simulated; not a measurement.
{"formula": "BaMgPdSn2", "space_group": "I-4m2", "property": "orbital make-up of the electronic states", "method": {"name": "r²SCAN, with Löwdin's projections of the states", "program": "our DFT code", "known_error": "In our tests on 61 crystals, our DFT code and VASP agreed within 0.05 eV on a centre and 1 point on a share nine times in ten, but another choice of orbitals often changes a share by 10 to 60% of itself, and typically moves a centre by 0.1 eV, or by 0.3 for an early metal's d and 0.7 for a metal's p."}, "notes": ["Our DFT code projects the states on free atoms' orbitals, made orthogonal by Löwdin's method, and our own script averages over energy, so counts and shares are approximate.", "A shell's centre is the mean energy of the middle 80% of its filled states, over all its element's atoms, and its marks are the means around their 10% and 90% points. Its count includes its share of the bonds, so a formally empty shell has one too.", "Energies are from the Fermi level, and states are counted down to −12 eV, or −17 for Ba 5p, Sn 5s and Sn 5p. A shell may have gaps between its marks, so its centre is a mean and needn't be a level. Weight in a distant band can pull a mark far out, and the centre too.", "Densities of states are of both spins, and are converged to about 5%, except beside narrow peaks and in dips. Those at the Fermi level are averaged over about 0.1 eV, so beside a steep edge they take in its tail.", "The rest of the states lies in shells that aren't named, such as most elements' outer s, or in no orbital, as between the atoms. Most metals' empty p shells aren't projected on, so their neighbours' counts and shares take in part of that weight.", "The empty d shell of Ba is projected on for the shares, and not for the counts.", "The d shell of Ba is wide enough to take in part of the neighbours' states, so its weight at the Fermi level can be too high.", "These states are calculated without spin–orbit coupling, which would split Ba 5p and Sn 5p."], "structure": {"cell": {"a": 4.725, "c": 11.927}, "sites": [["Ba", "2a", 0, 0, 0], ["Mg", "2c", 0, 0.5, 0.25], ["Pd", "2d", 0, 0.5, 0.75], ["Sn", "4e", 0, 0, 0.3767]], "relaxed_in": "r²SCAN", "starting_structure": "a calculated one from the Alexandria database"}, "values": {"filled_shells": {"Ba 5p": {"electrons_per_atom": 6.0, "centre_eV": -13.48, "lower_mark_eV": -13.6, "upper_mark_eV": -13.1}, "Pd 4d": {"electrons_per_atom": 9.5, "centre_eV": -2.58, "lower_mark_eV": -3.4, "upper_mark_eV": -1.3}, "Sn 5s": {"electrons_per_atom": 1.6, "centre_eV": -7.28, "lower_mark_eV": -8.5, "upper_mark_eV": -3.2}, "Sn 5p": {"electrons_per_atom": 3.5, "centre_eV": -2.06, "lower_mark_eV": -4.7, "upper_mark_eV": -0.4}}, "states_at_the_fermi_level_per_eV_per_atom": 0.39, "mean_states_per_eV_per_atom_in_ranges_from_the_fermi_level": {"−1.5 to 0 eV": 0.64, "−0.3 to 0 eV": 0.45, "0 to 0.3 eV": 0.36, "0 to 1.5 eV": 0.27}, "shares_at_the_fermi_level_percent": {"Sn 5p": 53, "Ba 5d": 20, "Pd 4d": 14, "Sn 5s": 4, "the rest": 8}, "states_at_the_fermi_level_per_eV_per_atom_of_its_element": {"Ba 5d": 0.38, "Pd 4d": 0.28, "Sn 5s": 0.043, "Sn 5p": 0.52}}, "ground_state": {"method": "r²SCAN", "program": "our DFT code", "energy_above_hull_meV_per_atom": 82, "magnetic_order": "none"}, "notes_on_the_results": {"notes": ["Within 1.5 eV of the Fermi level the density of states, per eV and atom and averaged over about 0.1 eV, is highest (0.88) at −0.65 eV. It stays above half of that from −1.78 to −0.12 eV, which reaches beyond those 1.5 eV. Within 1.5 eV of the Fermi level it is lowest (0.16) at +1.15 eV."]}, "run_times": {"this_property": ["Our DFT code, r²SCAN single point with density of states, 2 runs (5 atoms, 8×8×8 k-mesh, 15×15×15 k-mesh for the density of states): 56 s each on 4 vCPUs (AMD EPYC).", "Of these, the runs added for the analysis of the shells (methods run: r²SCAN) used 3.7 vCPU-minutes.", "Of these, the runs added for the analysis of the Fermi level (methods run: r²SCAN) used 3.7 vCPU-minutes.", "A calculation may also rest on runs that weren't added for it."]}}